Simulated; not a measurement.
{"formula": "Ca2NiPaO6", "space_group": "C2/m", "property": "band gap", "method": {"name": "HSE06, without phonons or spin–orbit coupling, but for the values that name the coupling", "program": "dft", "known_error": "In our tests on 44 magnetic insulators of 3d metals, HSE06 missed the measured gap, mostly an edge of absorption, by 0.7 eV on average, and was usually too wide."}, "notes": ["Whether the gap is direct is judged in the zone of the magnetic cell, which is twice as large as the crystal's primitive cell and folds its bands.", "That is with the moments along c, and is only an estimate, since a magnet's band edges may be other states in the two methods.", "The remaining notes are on the crystal's structure and ground state.", "Few compounds of Pa have been made, so a missing competing phase is likelier than usual.", "r²SCAN+U can choose the wrong magnetic order, or give one to a crystal that really has none."], "values": {"band_gap_eV": 2.41, "gap_type": "indirect, but nearly direct", "least_direct_gap_eV": 2.43, "band_gap_with_spin_orbit_eV": 2.34, "sizes_of_the_largest_moments_within_atomic_spheres_μB": {"Ni": 0.92}}, "structure": {"cell": {"a": 9.652, "b": 5.552, "c": 5.603, "beta": 121.07}, "sites": [["Ca", "4i", 0.2591, 0, 0.7923], ["Ni", "2a", 0, 0, 0], ["Pa", "2d", 0, 0.5, 0.5], ["O", "4i", 0.255, 0, 0.3708], ["O", "8j", 0.0631, 0.2367, 0.8326]], "relaxed_in": "r²SCAN+U (U = 2.4 eV on Ni)", "starting_structure": "a calculated one from the Alexandria database"}, "ground_state": {"method": "r²SCAN+U", "program": "dft", "energy_above_hull_meV_per_atom": 118, "band_gap_eV": 1.02, "band_gap_with_spin_orbit_eV": 0.95, "magnetic_order": "antiferromagnetic"}, "notes_on_the_results": {"notes": ["The gap with spin–orbit coupling is HSE06's, less the 0.07 eV that the coupling takes from the gap in r²SCAN+U on this structure."]}, "run_times": {"this_property": ["HSE06 single point with band energies (20 atoms, 30 k-points, bands at 4 k-points, spin-polarised): 6.2 min on 16 vCPUs (Intel Xeon)."]}}